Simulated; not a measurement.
{"formula": "In2S3", "space_group": "R-3c", "property": "barrier to an atom's migration", "of": {"atom": "S", "mechanism": "interstitial", "path": "the easiest that leads in all three directions"}, "method": {"name": "r²SCAN in a supercell, on paths from nudged elastic bands in the learned potential PET-MAD", "program": "The DFT code, with UPET 0.3.1 and ASE 3.30 for the paths", "known_error": "For insulators' own interstitials we have compared only four barriers with measurements, and plain r²SCAN was 0.2 to 0.4 eV too low for F in three fluorites, and 0.06 for Ag in AgBr."}, "notes": ["The barrier is the least energy, above the lowest form of one isolated interstitial, at which the hops that were found join into one network in three directions. The energy to make the interstitial, its binding to other defects, and zero-point motion are left out.", "The supercell has 80 atoms and repeats every 13.2 Å, with the crystal's lattice held. The supercell is neutral, but its interstitial may pass charge to the crystal's bands, and a real one may be charged.", "The potential's own figures, the hops' lengths and the size corrections come from structures that the learned potential PET-MAD relaxed and DFT didn't. The potential was trained on r²SCAN.", "Each energy has its own size correction, for the strain between the defect and its periodic copies, which the potential finds in a cell of 320 atoms.", "For such a defect a potential can be much farther from DFT than for a simple ion in a salt.", "The search follows a limited number of forms and hops, and can miss a lower path.", "Fixed settings of the search for hops, unless a run says otherwise: BFGS relaxes the defect's forms to 0.015 eV/Å or for 150 steps, whichever comes first. Each hop is first relaxed halfway along, in up to 5 of the roomiest ways past the atoms in between. Only hops that may bear on a barrier, and a few more, get a band, by one of those ways. Another way gets one only if its middle lies below that band's top, so a lower way can be missed. A band starts with 5 to 9 images between its ends, and has springs of 1 eV/Å² and the improved tangent. FIRE moves it to 0.3 eV/Å or for 25 steps, and then, with its top image climbing and looser limits for the others, to 0.04 eV/Å or for 80 steps. A band that passes a resting place is split there. A top image that hasn't settled is then moved on its own, by BFGS. A hop is given up if its ends relax to other places, if over 0.12 eV/Å is left on its top image, or if an atom jumps over 2.2 Å between images. In a larger cell BFGS relaxes each form and saddle to 0.01 eV/Å or for 110 steps, with a saddle kept from moving along its unstable mode, or along its band if none is found. It counts as lost there if its fastest atom's distance to one of its 4 nearest neighbours changes by over 0.3 Å. Any band still running 120 minutes into the search is stopped, and so is any relaxation at 180 minutes.", "Fixed settings of the denser bands in PET-MAD: up to 12 hops that still have no saddle, and may decide the easiest path or the barrier that was asked for, get such bands from two starts, and keep the lower. Those have 7 to 35 images between their ends, whatever number the run has set, and springs of 5 eV/Å². FIRE moves them whole for up to 250 steps, and only then do their top images climb, by BFGS. They are given up 220 minutes into the search, and in this potential the search's other two limits on time are 180 minutes longer than usual.", "Fixed settings of DFT's correction of a hop: it takes up to 10 quasi-Newton steps, which start from the potential's force constants and move no atom over 0.2 Å. They end once the next is predicted to change the energy by under 0.02 eV, or 0.06 after the last that is allowed, and that change is added. A saddle whose first forces reach 0.15 eV/Å (rms) is also tested by a step off it, if any step is left.", "The remaining notes are on the crystal's structure and ground state.", "The measured crystal that matches it was made under high pressure, and may be only metastable at normal pressure.", "A real form can lie above another if it is made at high pressure or temperature. DFT can also misrank two forms, as r²SCAN puts rutile above anatase, and hcp Co above bcc."], "structure": {"cell": {"a": 6.6, "c": 17.729}, "sites": [["In", "12c", 0, 0, 0.1456], ["S", "18e", 0.2996, 0, 0.25]], "relaxed_in": "r²SCAN", "starting_structure": "a measured one from the Crystallography Open Database"}, "values": {"barrier_in_all_three_directions_eV": 0.57, "hops_calculated_in_DFT": [{"between": "form A and form B", "atoms_move_in_step": false, "atoms_move_by_Å": [1.9, 1.08, 1.04], "saddle_above_the_lowest_form_eV": 0.57}], "energy_above_the_lowest_form_eV": {"form A": 0.0, "form C": 0.14, "form B": 0.17}, "neighbours_of_the_atom_that_moves_farthest": {"at_the_limiting_saddle": "1 In at 2.43 Å and 2 S at 2.27 to 2.43 Å", "nearest_other_atom_there": "In at 3.01 Å", "nearest_In_there_had_they_not_moved": "2.05 Å"}, "size_correction_in_the_barrier_eV": -0.03, "by_the_learned_potential_alone": {"barrier_in_all_three_directions_eV": 0.5, "energies_along_the_limiting_hop_without_size_correction_eV": [0.0, 0.08, 0.13, 0.31, 0.53, 0.22, 0.1], "limiting_hop_bows_by_Å": 0.2}}, "ground_state": {"method": "r²SCAN", "program": "dft", "energy_above_hull_meV_per_atom": 21, "magnetic_order": "none"}, "notes_on_the_results": {"notes": ["As the potential relaxes it, without DFT, the interstitial can rest in several forms. Form A is a pair of S atoms 2.03 Å apart, in place of one on a site of S. Form B, which is 0.01 eV higher, is a pair of S atoms 2.02 Å apart, in place of one on a site of S. Form C, which is 0.13 eV higher, is at (0.23, 0.50, 0.22), with 1 In at 2.40 Å and 1 S at 2.01 Å.", "For the lowest interstitial and the other forms, DFT's energy is that of a structure which the potential relaxed and DFT didn't, since DFT's forces on it were already small. The path also needs 1 other kind of hop, with a lower saddle, which this calculation left to the potential.", "The interstitial and the saddle were both started with a spin, and ended with none.", "On the potential's interstitial and saddle, r²SCAN found forces of 0.05 eV/Å (rms). Relaxing the saddle in r²SCAN moved atoms by up to 0.11 Å. That took 1 step for the saddle.", "Of 15 candidate hops, the potential has a finished band for 8. The search dropped 4 of the 15 beforehand, for lying over about 5 eV halfway or for sliding to another resting place. With no correction for the cell's size, it has the limiting hop's top at 0.53 eV. The lowest hops that this calculation left to the potential are one from form A to form C, of 1.04 Å, with its top at 0.19 eV; one from form A to form B, in which the interstitial only turns in place, 2 atoms moving by 0.81 and 0.80 Å, at 0.27 eV; one from form C to form C, of 1.65 Å in the ab plane, at 0.37 eV. Those with no finished band include one from form C to form B, in which 2 atoms move, by 1.92 and 1.08 Å, whose roughly relaxed middle lies at 0.98 eV.", "The easiest path, which crosses the crystal in the ab plane, takes 0.39 eV, by a calculation that rests partly on structures which only the potential relaxed.", "In the supercell the potential has 0.37 eV for the saddle that limits its own easiest path, and on the same structures, with no atom moved, a second potential, PET-OMat, has 0.37 eV.", "The remaining notes are on the crystal's structure and ground state.", "The crystal lies 21 meV per atom above another structure of this formula, a measured one (COD 4000813) in space group I4_1/amd.", "At its size, the gap in r²SCAN is typically 20 to 40% too narrow, by our tests, and can be under half the real one."]}, "run_times": {"this_property": ["The learned potential PET-MAD, relaxations and nudged elastic bands for an interstitial's hops, then single points of the smaller cell in PET-OMat (81 atoms, at least 8 paths, minima and saddles relaxed again with 321 atoms): 72 min on 16 vCPUs (AMD EPYC).", "The learned potential PET-MAD, finite-difference Hessian to precondition DFT's steps, 4 runs (81 atoms): 54 s to 1.9 min each on 4 vCPUs, summing to 6.4 min.", "r²SCAN single point, 5 runs (81 atoms, 1 k-point, spin-polarised): 23 to 28 s each on 16 vCPUs (AMD EPYC), summing to 2.1 min.", "Together these used 20 vCPU-hours."]}}